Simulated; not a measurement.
{"formula": "LaTiO3", "space_group": "Pnma", "property": "thermal expansion", "method": {"name": "the quasi-harmonic approximation to first order (Grüneisen's relation), by finite displacements in r²SCAN+U", "program": "The DFT code for the forces and stresses, with our own scripts for the phonons and their sums", "known_error": "In our test of r²SCAN on 31 insulators without moments, mostly simple and all bonded in three dimensions, which left out unsettled results, the mean coefficient near 300 K was typically 9% from the measured one, and nine in ten were within 20%."}, "notes": ["Wavevectors q are in the reciprocal axes of the conventional cell.", "The remaining notes are on the crystal's structure and ground state.", "r²SCAN+U can choose the wrong magnetic order, or give one to a crystal that really has none.", "A U can give moments to a compound with one d electron that really has none, as it does the metal SrVO₃, and VO₂, whose ions really pair."], "caution": "The crystal's structure or ground state is in some doubt; see the notes after the results.", "structure": {"cell": {"a": 5.637, "b": 7.963, "c": 5.621}, "sites": [["La", "4c", 0.0517, 0.25, 0.4922], ["Ti", "4a", 0, 0, 0], ["O", "4c", 0.4907, 0.25, 0.585], ["O", "8d", 0.1999, 0.5424, 0.7093]], "relaxed_in": "r²SCAN+U (U = 1.4 eV on Ti)", "starting_structure": "a measured one from the Crystallography Open Database"}, "values": {"mean_linear_expansion_at_300_K_1e-6_per_K": null}, "ground_state": {"method": "r²SCAN+U", "program": "dft", "energy_above_hull_meV_per_atom": 0, "magnetic_order": "antiferromagnetic"}, "notes_on_the_results": {"notes": ["The expansion isn't settled, since its modes vary too much over the zone: a set of wavevectors and a finer one give mean linear coefficients of 8.4 and 8.6 × 10⁻⁶/K, and differ by up to 3.0 along an axis. The numbers that follow may be far off, and aren't counted as results. The phonons are frozen waves at 4 special wavevectors, in supercells of up to 40 atoms, with the crystal pulled and pushed by up to 0.8%. As a check, a set that samples the zone more coarsely (one special wavevector, in a supercell of 40 atoms) gives a mean coefficient of 8.4 × 10⁻⁶/K and a mean Grüneisen parameter of 1.53, both at 300 K. Along an axis the two sets' coefficients differ by up to 3.0 × 10⁻⁶/K. Both sets were chosen by the learned potential PET-OMat, which gives 8.2 × 10⁻⁶/K for the mean coefficient at 300 K, on a structure that the potential relaxed and DFT didn't.", "At 300 K the mean linear coefficient is 8.6 × 10⁻⁶/K: 10.0 along a, 4.1 along b and 11.6 along c. The mean coefficient is 3.7 at 100 K, 7.0 at 200 K, 9.3 at 400 K, 9.7 at 500 K, 10.0 at 700 K, 10.2 at 1000 K and 10.3 at 1300 K, and averages 9.8 from 300 to 1000 K. The modes and the stiffness are kept as at 0 K, so above 300 K a real crystal's coefficient usually rises further than these do.", "At 300 K the coefficient is the mean Grüneisen parameter, 1.55, times the heat capacity, 2.67 J/(K cm³), over three times the bulk modulus, 161.3 GPa by Reuss's bound, all at the volume that zero-point motion gives at 0 K. The first two multiply to the thermal pressure coefficient, by which the pressure rises at fixed volume: 4.14 MPa/K. The full quasi-harmonic approximation, which lets the crystal soften as it swells and here, as a simplification, takes each frequency as a straight line in the strain, gives 8.9 × 10⁻⁶/K, and in insulators tends to overshoot.", "The lowest third of the modes, at 138 cm⁻¹ on average and with 56% of their kinetic energy on La, have a Grüneisen parameter of 1.56, and add 3.4 × 10⁻⁶/K to the mean coefficient. For the middle third (299 cm⁻¹, 59% on O) those are 1.47 and 2.8, and for the highest (481 cm⁻¹, 89% on O) 1.64 and 2.4. In the coarser set of wavevectors the parameters differ from these by up to 0.30, and the frequencies by up to 3%. No mode at these wavevectors has a negative Grüneisen parameter.", "If the cell were held, the thermal pressure would grow by 3.96 along a, 3.83 along b and 5.15 along c, in MPa/K. The compliances that turn that into strain, at the volume of 0 K, are S₁₁ = 10.8, S₂₂ = 7.68, S₃₃ = 5.85, S₁₂ = −4.34, S₁₃ = −3.16 and S₂₃ = −1.57 per TPa.", "Zero-point motion changes the static crystal's volume by +0.68%, and warming to 300 K by a further +0.45%, which makes 12.76 Å³ per atom. That takes the bulk modulus from the static crystal's 165.2 GPa to 158.4. The heat capacity at 300 K is 20.4 J/(K·mol of atoms) at constant volume, and 20.7 at constant pressure.", "The calculated modes' frequencies follow, in cm⁻¹ at the volume of 0 K, with each one's Grüneisen parameter under an even pressure in brackets. At q = (0, 1/2, 0), which stands for 25.0% of the zone: 2 × 66 (0.91), 2 × 72 (0.87), 2 × 107 (3.37), 2 × 109 (1.85), 2 × 121 (2.23), 2 × 127 (1.59), 2 × 166 (1.13), 2 × 170 (1.62), 2 × 191 (0.90), 2 × 215 (0.62), 2 × 228 (1.50), 2 × 271 (0.77), 2 × 282 (1.79), 2 × 287 (1.42), 2 × 303 (0.93), 2 × 303 (1.34), 2 × 303 (0.90), 2 × 339 (1.45), 2 × 342 (2.04), 2 × 350 (1.63), 2 × 397 (1.95), 2 × 405 (1.07), 2 × 411 (2.23), 2 × 444 (0.65), 2 × 450 (1.89), 2 × 468 (1.89), 2 × 494 (1.53), 2 × 507 (2.24), 2 × 629 (1.39), 2 × 639 (1.46). At q = (1/2, 1/2, 0), which stands for 25.0% of the zone: 4 × 72 (2.85), 4 × 96 (2.18), 4 × 120 (1.49), 4 × 193 (1.90), 4 × 207 (1.63), 4 × 253 (1.85), 4 × 285 (1.01), 4 × 304 (1.51), 4 × 324 (1.84), 4 × 350 (0.98), 4 × 362 (1.98), 4 × 420 (2.09), 4 × 472 (0.64), 4 × 500 (2.10), 4 × 633 (1.45). At q = (0, 1/2, 1/2), which stands for 25.0% of the zone: 2 × 87 (0.28), 2 × 95 (1.32), 2 × 96 (1.39), 2 × 97 (2.38), 2 × 110 (1.95), 2 × 122 (1.52), 2 × 175 (1.51), 2 × 191 (1.34), 2 × 212 (1.05), 2 × 213 (1.16), 2 × 231 (2.21), 2 × 235 (1.09), 2 × 274 (1.07), 2 × 277 (1.58), 2 × 303 (1.83), 2 × 310 (1.15), 2 × 315 (1.51), 2 × 327 (0.70), 2 × 334 (1.54), 2 × 347 (2.81), 2 × 371 (1.90), 2 × 379 (0.84), 2 × 411 (2.74), 2 × 429 (1.94), 2 × 476 (1.35), 2 × 491 (1.36), 2 × 497 (1.66), 2 × 499 (1.49), 2 × 641 (1.43), 2 × 641 (1.42). At q = (1/2, 1/2, 1/2), which stands for 25.0% of the zone: 4 × 75 (0.88), 4 × 99 (1.77), 4 × 124 (1.37), 4 × 192 (1.11), 4 × 213 (1.37), 4 × 233 (1.52), 4 × 272 (1.15), 4 × 293 (1.85), 4 × 327 (1.04), 4 × 361 (2.06), 4 × 373 (1.15), 4 × 426 (2.48), 4 × 479 (1.99), 4 × 495 (0.95), 4 × 625 (1.44).", "In DFT the crystal has no imaginary mode at the wavevectors that were calculated for these numbers, near the volume that zero-point motion gives it. It is stable throughout the zone in the learned potential PET-OMat, on a structure that the potential relaxed and DFT didn't. Left out are defects, melting and other changes of phase, and any anharmonicity beyond the modes' shift with strain. The spins are held in their order of 0 K at every temperature, so the change of volume as that order is lost, as in Invar, is left out too, as is their heat capacity. Heat's excitation of an ion's low-lying d or f levels isn't calculated, so where such levels are unequally filled the axes can be far off.", "A separate calculation of its harmonic spectrum, by frozen waves, found no imaginary mode at its own wavevectors.", "The remaining notes are on the crystal's structure and ground state.", "The lowest calculated mixture of competing phases rests on the fitted energy of Ti, with which that metal's compounds are usually off by 0.1 eV for each of its atoms, and seldom by over 0.3. Alloys and other metal-rich compounds of Ti are left out in r²SCAN+U, and one of them might lower the mixture."]}, "run_times": {"this_property": ["The learned potential PET-OMat, relaxation, and quasi-harmonic phonons in supercells (20-atom unit cell): 8.2 min on 4 vCPUs (AMD EPYC).", "r²SCAN+U single point, 19 runs (20 atoms, 96 k-points, spin-polarised): 33 s to 2.8 min each on 4 vCPUs, summing to 23 min.", "r²SCAN+U single point, 3 runs (20 atoms, 96 k-points, spin-polarised): 22 to 23 s each on 16 vCPUs (AMD EPYC), summing to 67 s.", "r²SCAN+U single point, 254 runs (spin-polarised): from 20 s (20 atoms, 96 k-points) to 3.4 min (40 atoms, 4×4×4 k-mesh) on 16 vCPUs, summing to 8.9 h.", "Together these used 145 vCPU-hours."]}}